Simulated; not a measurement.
{"formula": "SrMgPd2Ge2", "space_group": "P-3m1", "property": "band gap", "method": {"name": "HSE06, without phonons or spin–orbit coupling", "program": "dft", "known_error": "In our tests HSE06 closed several narrow gaps, of up to 0.3 eV, and an optical one of 0.75 eV. A zero can also be false where the real crystal has a lower symmetry."}, "structure": {"cell": {"a": 4.37, "c": 7.32}, "sites": [["Sr", "1a", 0, 0, 0], ["Mg", "1b", 0, 0, 0.5], ["Pd", "2d", "1/3", "2/3", 0.3505], ["Ge", "2d", "1/3", "2/3", 0.7098]], "relaxed_in": "r²SCAN", "starting_structure": "a calculated one from the Alexandria database"}, "values": {"band_gap_eV": 0.0}, "ground_state": {"method": "r²SCAN", "program": "dft", "energy_above_hull_meV_per_atom": 0, "band_gap_eV": 0.0, "magnetic_order": "none"}, "run_times": {"this_property": ["HSE06 single point with band energies (6 atoms, 144 k-points, bands at 5 k-points): 24 s on 16 vCPUs (AMD EPYC)."]}}